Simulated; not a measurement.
{"formula": "Cu2ZnSiTe2Se2", "space_group": "C2", "property": "refractive index and optical absorption", "method": {"name": "r²SCAN by independent particles, moved to HSE06's gap, without excitons, local fields, phonons or spin–orbit coupling", "program": "dft", "known_error": "In our tests on 54 crystals with direct gaps over 1.2 eV, it missed the refractive index measured below the gap by 3% on average, while Abbe numbers were about a quarter too high, and absorption near the edge was often only half the measured."}, "notes": ["If p, d or f levels of Te form a band edge, spin–orbit coupling mixes them, which can shrink the spread between polarisations.", "The onsets share the error of HSE06's gap. In our tests on 80 compounds of Cu or Ag, HSE06 missed the measured gap by 0.35 eV on average, and was usually too narrow.", "The remaining notes are on the crystal's structure and ground state.", "r²SCAN puts Cu's and Ag's filled d levels too high, so such a compound's gap is typically 0.6 to 1.1 eV too narrow, and can close."], "caution": "Some of these results are doubtful; see the notes after them.", "structure": {"cell": {"a": 12.779, "b": 5.76, "c": 5.737, "beta": 115.88}, "sites": [["Cu", "4c", 0.2498, 0, 0.2779], ["Zn", "2a", 0, 0.4869, 0], ["Si", "2b", 0, 0.0264, 0.5], ["Te", "4c", 0.1314, 0.7658, 0.8697], ["Se", "4c", 0.1234, 0.2446, 0.3836]], "relaxed_in": "r²SCAN", "starting_structure": "a calculated one from the Open Quantum Materials Database"}, "values": {"refractive_index_at_long_wavelengths": 2.95, "electronic_permittivity": 8.7, "refractive_index_at_589_nm": 3.41, "refractive_index_at_589_nm_by_polarisation": {"at 7° from c": 3.33, "along b": 3.36, "nearly perpendicular to the bc plane": 3.55}, "birefringence_at_long_wavelengths": 0.127, "birefringence_at_589_nm": 0.225, "abbe_number": null, "onset_of_direct_absorption_at_1_per_μm_eV": 1.43, "onset_above_band_gap_eV": 0.07, "onset_of_direct_absorption_at_10_per_μm_eV": 2.22, "direct_absorption_at_589_nm_per_μm": 7.0, "efficiency_of_an_ideal_solar_cell_0.5_μm_thick_by_direct_absorption_percent": 30.5}, "ground_state": {"method": "r²SCAN", "program": "dft", "energy_above_hull_meV_per_atom": 37, "magnetic_order": "none"}, "notes_on_the_results": {"notes": ["Every transition is moved up by 0.63 eV, which makes the least direct gap 1.36 eV, as in HSE06. That is also its band gap.", "The transition across r²SCAN's least direct gap, at Γ, is allowed: its Kane energy 2|p|²/m is 2.97 eV, as a mean over polarisations. That is summed over the 2 transitions within about 0.03 eV of the lowest.", "Some polarisation reaches 1 per μm at 1.39 eV, and at 1.56 eV all of them do, a spread of 0.17 eV. The first polarisation lies nearly perpendicular to the ab plane and the last along a, 84° apart.", "Up to 8 eV, the mean ε₂, smoothed, has peaks of 10 at 4.0 eV and 11 at 4.7 eV.", "Light of 589 nm lies above the direct gap, so the index there is the real part of a complex one, which we haven't tested and which can change fast with the wavelength. The mean index rises by 0.0428 from 656 to 486 nm, for an Abbe number of 56.4, which doesn't count, since the crystal absorbs at or near those wavelengths.", "Sunlight (AM1.5G) offers 34.5 mA/cm² above the band gap of 1.36 eV, of which a film 500 nm thick on a mirror, with no reflection at its front, absorbs 31.3. With only the radiative loss of a perfect absorber with that gap, a film's efficiency would be 30.5%.", "Spin–orbit coupling, which is left out, narrows the least direct gap by 0.15 eV, and may move the onsets by as much. The absorption at 589 nm could then be much stronger."]}, "run_times": {"this_property": ["HSE06 single point with band energies (8 atoms, 75 k-points, bands at 2 k-points): 37 s on 16 vCPUs (AMD EPYC).", "r²SCAN single point with independent-particle optics, 2 runs (8 atoms, 200 k-points): 35 s (1 k-point for the optics, 13 empty bands) and 11 min (36 empty bands) on 4 vCPUs (AMD EPYC).", "Together these used 57 vCPU-minutes."]}}